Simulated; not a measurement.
{"formula": "Bi4Cu3V2O14", "space_group": "P-1", "property": "orbital make-up of the electronic states", "method": {"name": "r²SCAN, with Löwdin's projections of the states", "program": "our DFT code", "known_error": "In our tests on 61 crystals, our DFT code and VASP agreed within 0.05 eV on a centre and 1 point on a share nine times in ten, but another choice of orbitals often changes a share by 10 to 60% of itself, and typically moves a centre by 0.1 eV, or by 0.3 for an early metal's d and 0.7 for a metal's p."}, "notes": ["Our DFT code projects the states on free atoms' orbitals, made orthogonal by Löwdin's method, and our own script averages over energy, so counts and shares are approximate.", "A shell's centre is the mean energy of the middle 80% of its filled states, over all its element's atoms, and its marks are the means around their 10% and 90% points. Its count includes its share of the bonds, so a formally empty shell has one too.", "What a shell has below the lowest energy that is counted, as in the 2s bands of N, O and F, is left out, so its count can be short.", "Energies are from the valence-band top, and states are counted down to −12 eV, or −17 for Bi 6s. A shell may have gaps between its marks, so its centre is a mean and needn't be a level. Weight in a distant band can pull a mark far out, and the centre too.", "The shares of the highest filled and the lowest empty state are means over any states that are degenerate with them. Those within 0.3 eV can differ, since a flatter band nearby can outweigh that state.", "The rest of the states lies in shells that aren't named, such as most elements' outer s, or in no orbital, as between the atoms. Most metals' empty p shells aren't projected on, so their neighbours' counts and shares take in part of that weight.", "These states are calculated without spin–orbit coupling, which would split Bi 6p.", "The remaining notes are on the crystal's structure and ground state.", "r²SCAN can choose the wrong magnetic order, or give one to a crystal that really has none."], "caution": "The crystal's structure or ground state is in some doubt; see the notes after the results.", "structure": {"cell": {"a": 5.308, "b": 7.96, "c": 8.069, "alpha": 74.56, "beta": 89.75, "gamma": 70.69}, "sites": [["Bi", "2i", 0.1117, 0.7946, 0.6988], ["Bi", "2i", 0.4337, 0.1544, 0.6388], ["Cu", "1a", 0, 0, 0], ["Cu", "2i", 0.3605, 0.2224, 0.0203], ["V", "2i", 0.2552, 0.5722, 0.2486], ["O", "2i", 0.0082, 0.343, 0.9035], ["O", "2i", 0.195, 0.6846, 0.4058], ["O", "2i", 0.2201, 0.0463, 0.1661], ["O", "2i", 0.2474, 0.9989, 0.5045], ["O", "2i", 0.2921, 0.9251, 0.8581], ["O", "2i", 0.3374, 0.3346, 0.3333], ["O", "2i", 0.4714, 0.3906, 0.8458]], "relaxed_in": "r²SCAN", "starting_structure": "a measured one from the Crystallography Open Database"}, "values": {"filled_shells": {"Bi 6s": {"electrons_per_atom": 1.8, "centre_eV": -8.91, "lower_mark_eV": -10.6, "upper_mark_eV": -2.0}, "Bi 6p": {"electrons_per_atom": 1.3, "centre_eV": -4.26, "lower_mark_eV": -5.9, "upper_mark_eV": -1.6}, "Cu 3d": {"electrons_per_atom": 9.2, "centre_eV": -2.36, "lower_mark_eV": -4.9, "upper_mark_eV": -0.9}, "V 3d": {"electrons_per_atom": 3.0, "centre_eV": -4.04, "lower_mark_eV": -5.6, "upper_mark_eV": -2.2}, "O 2p": {"electrons_per_atom": 4.9, "centre_eV": -3.33, "lower_mark_eV": -5.7, "upper_mark_eV": -1.3}}, "shares_within_0.3_eV_of_the_valence_band_top_percent": {"O 2p": 54, "Cu 3d": 37, "Bi 6p": 2, "V 3d": 2, "the rest": 5}, "shares_within_0.3_eV_of_the_conduction_band_bottom_percent": {"Cu 3d": 55, "O 2p": 27, "V 3d": 8, "Bi 6p": 3, "the rest": 7}, "shares_of_the_highest_filled_state_percent": {"O 2p": 56, "Cu 3d": 37, "Bi 6p": 2, "V 3d": 1, "the rest": 4}, "shares_of_the_lowest_empty_state_percent": {"Cu 3d": 57, "O 2p": 24, "V 3d": 6, "Bi 6p": 5, "the rest": 8}}, "ground_state": {"method": "r²SCAN", "program": "our DFT code", "energy_above_hull_meV_per_atom": 0, "magnetic_order": "antiferromagnetic"}, "notes_on_the_results": {"notes": ["The remaining notes are on the crystal's structure and ground state.", "Without a U, the gap in r²SCAN of a compound with moments on an open d shell can be several times too narrow."]}, "run_times": {"this_property": ["Our DFT code, r²SCAN single point with density of states (46 atoms, 48 k-points, 336-point k-mesh for the density of states, spin-polarised): 5.3 min on 16 vCPUs (AMD EPYC)."]}}